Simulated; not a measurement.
{"formula": "HgZn3O4", "space_group": "Pmn2_1", "property": "quasiparticle band gap", "method": {"name": "G₀W₀ from HSE06 with the DFT code's correction for the incomplete basis and the self-energy's off-diagonal terms, without phonons or spin–orbit coupling, but for the values that name the coupling", "program": "The DFT code, with the basis correction and the off-diagonal terms from", "known_error": "In our tests on 8 compounds of Zn, G₀W₀ from HSE06 with the basis correction and the self-energy's diagonal alone missed 4 measured band gaps by 0.7 eV on average (by 21% in the median) and by 1.1 at worst, and was always too wide. It lay from 0.38 eV above to 1.57 eV above the 4 measured optical gaps, which excitons can lower, and differed from them by 25% in the median. Spin–orbit coupling was left out of those tests. This record also has the off-diagonal terms, which usually narrow the gaps of Zn's oxides. With them, we have no test against measurement on like compounds."}, "notes": ["For the gap with spin–orbit coupling, each band edge is moved as the coupling moves it in r²SCAN.", "The remaining notes are on the crystal's structure and ground state.", "The ground state's two gaps alone don't show whether spin–orbit coupling has inverted the bands."], "structure": {"cell": {"a": 6.677, "b": 5.777, "c": 5.411}, "sites": [["Hg", "2a", 0, 0.1637, 0], ["Zn", "2a", 0, 0.8217, 0.4977], ["Zn", "4b", 0.2486, 0.336, 0.4956], ["O", "2a", 0, 0.157, 0.4234], ["O", "2a", 0, 0.7935, 0.861], ["O", "4b", 0.2266, 0.6501, 0.3578]], "relaxed_in": "r²SCAN", "starting_structure": "a calculated one from the Alexandria database"}, "values": {"band_gap_eV": 2.09, "gap_type": "direct", "valence_top_at": "Γ", "conduction_bottom_at": "Γ", "least_direct_gap_eV": 2.09, "numerical_error_eV": 0.25, "quasiparticle_weight_at_valence_top": 0.76, "quasiparticle_weight_at_conduction_bottom": 0.82, "gap_between_the_same_states_in_HSE06_eV": 1.23, "gap_between_the_same_states_with_bare_exchange_eV": 8.9, "band_gap_with_spin_orbit_eV": 2.07, "least_direct_gap_with_spin_orbit_eV": 2.07}, "ground_state": {"method": "r²SCAN", "program": "dft", "energy_above_hull_meV_per_atom": 54, "band_gap_eV": 0.11, "band_gap_with_spin_orbit_eV": 0.08, "magnetic_order": "none"}, "notes_on_the_results": {"notes": ["On 64 k-points, with the screening and the empty bands cut off at 100 eV, G₀W₀'s gap is an unconverged 1.49 eV between the two states that form the edges with the basis correction, but before the bands mix. Extrapolating the mesh, from 32 and 64 points, changes that by +0.04 eV. The DFT code's own correction for the incomplete basis, taken from two further runs on that finer mesh, one without it and one with it and with the program's own choice of bands and screening cutoff, changes it by +0.59 eV. The self-energy's off-diagonal terms, which let the bands mix, are from one more run on that mesh, and change the gap by −0.03 eV. The numerical error is about ±0.25 eV, mostly from the basis. The basis's share of that error isn't measured for this crystal, but is taken as 40% of the correction, and at least 0.25 eV. That of the mixing isn't estimated, and is left out.", "Where HSE06 mixes Zn's filled 3d levels into the valence top, the off-diagonal terms can undo part of that and raise the top, though no second code has checked by how much.", "The weights Z, the gaps between the same states and any remark on the bands' order are for the states before they mix.", "The compact d levels of Hg and Zn converge very slowly with the basis in GW, so where they form a band edge, the gap rests on the DFT code's correction for that basis, and may be off by a few tenths of an eV. Its accuracy isn't established for Hg and Zn, where the error may be larger.", "With the coupling, r²SCAN's least direct gap is 0.08 eV. Its bands are taken not to be inverted, since the states on the gap's two sides don't exchange their weights on the elements.", "The quasiparticle equation is linearised, but for the off-diagonal terms' effect, which is the difference between its roots with and without them. The weights Z are from the runs without the basis correction.", "The DFT code gives the quasiparticle levels and their correction for the basis, and our own scripts extrapolate them in k-points and interpolate them onto a denser mesh of k-points."]}, "run_times": {"this_property": ["G₀W₀@HSE06 quasiparticle energies with their ground state (16 atoms, 32 k-points, 554 bands, 100 eV screening cutoff): 73 s on 16 vCPUs (AMD EPYC).", "G₀W₀@HSE06 quasiparticle energies with their ground state (16 atoms, 64 k-points, 554 bands, 100 eV screening cutoff): 61 s on 60 vCPUs (AMD EPYC).", "r²SCAN single point with band energies (16 atoms, 120 k-points, bands at 17 k-points): 19 s on 4 vCPUs (AMD EPYC).", "G₀W₀@HSE06 quasiparticle energies without the basis correction, with their ground state (16 atoms, 64 k-points, 554 bands, 100 eV screening cutoff): 15 min on 4 vCPUs (Intel Xeon).", "G₀W₀@HSE06 quasiparticle energies with the basis correction, with their ground state (16 atoms, 64 k-points, 369 bands, 100 eV screening cutoff): 18 min on 4 vCPUs (Intel Xeon).", "G₀W₀@HSE06 quasiparticle energies with the basis correction and off-diagonal terms, with their ground state (16 atoms, 64 k-points, 369 bands, 100 eV screening cutoff): 9.4 min on 4 vCPUs (Intel Xeon).", "r²SCAN+SOC single point with band energies (16 atoms, 72 k-points, with a search for the band edges over many further k-points): 74 s on 4 vCPUs (Intel Xeon Platinum 8488C).", "r²SCAN+SOC single point with band energies (16 atoms, 72 k-points, bands at 9 k-points): 20 s on 16 vCPUs (Intel Xeon 6975P-C).", "r²SCAN single point with band energies (16 atoms, 72 k-points, bands at 9 k-points): 17 s on 4 vCPUs (Intel Xeon 6975P-C).", "Together these used 4.4 vCPU-hours."]}}